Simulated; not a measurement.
{"formula": "BaGeO3", "space_group": "P-1", "property": "orbital make-up of the electronic states", "method": {"name": "r²SCAN, with Löwdin's projections of the states", "program": "our DFT code", "known_error": "In our tests on 61 crystals, our DFT code and VASP agreed within 0.05 eV on a centre and 1 point on a share nine times in ten, but another choice of orbitals often changes a share by 10 to 60% of itself, and typically moves a centre by 0.1 eV, or by 0.3 for an early metal's d and 0.7 for a metal's p."}, "notes": ["Our DFT code projects the states on free atoms' orbitals, made orthogonal by Löwdin's method, and our own script averages over energy, so counts and shares are approximate.", "A shell's centre is the mean energy of the middle 80% of its filled states, over all its element's atoms, and its marks are the means around their 10% and 90% points. Its count includes its share of the bonds, so a formally empty shell has one too.", "What a shell has below the lowest energy that is counted, as in the 2s bands of N, O and F, is left out, so its count can be short.", "Energies are from the valence-band top, and states are counted down to −12 eV, or −17 for Ba 5p and Ge 4s. A shell may have gaps between its marks, so its centre is a mean and needn't be a level. Weight in a distant band can pull a mark far out, and the centre too.", "The shares of the highest filled and the lowest empty state are means over any states that are degenerate with them. Those within 0.3 eV can differ, since a flatter band nearby can outweigh that state.", "The empty d shell of Ba is projected on for the shares, and not for the counts.", "The d shell of Ba is wide enough to take in part of the neighbours' states, so its weight in the filled states can be too high.", "These states are calculated without spin–orbit coupling, which would split Ba 5p.", "The remaining notes are on the crystal's structure and ground state.", "The gap in r²SCAN is typically 20 to 30% too narrow, by our tests."], "caution": "Some of these results are doubtful; see the notes after them.", "values": {"filled_shells": {"Ba 5p": {"electrons_per_atom": 5.9, "centre_eV": -9.95, "lower_mark_eV": -10.3, "upper_mark_eV": -8.8}, "Ge 4s": {"electrons_per_atom": 0.5, "centre_eV": -6.52, "lower_mark_eV": -9.1, "upper_mark_eV": -4.3}, "Ge 4p": {"electrons_per_atom": 1.0, "centre_eV": -3.34, "lower_mark_eV": -5.9, "upper_mark_eV": -1.4}, "O 2p": {"electrons_per_atom": 5.2, "centre_eV": -1.62, "lower_mark_eV": -5.0, "upper_mark_eV": -0.3}}, "shares_within_0.3_eV_of_the_valence_band_top_percent": {"O 2p": 93, "Ba 5d": 2, "Ge 4p": 1, "the rest": 4}, "shares_within_0.3_eV_of_the_conduction_band_bottom_percent": {"Ge 4s": 14, "O 2p": 11, "Ba 5d": 2, "Ge 4p": 2, "the rest": 71}, "shares_of_the_highest_filled_state_percent": {"O 2p": 93, "Ba 5d": 2, "the rest": 5}, "shares_of_the_lowest_empty_state_percent": {"Ge 4s": 13, "O 2p": 9, "Ba 5d": 1, "Ge 4p": 1, "the rest": 76}}, "structure": {"cell": {"a": 7.509, "b": 8.056, "c": 9.485, "alpha": 106.51, "beta": 93.73, "gamma": 95.13}, "sites": [["Ba", "2i", 0.0507, 0.2577, 0.4928], ["Ba", "2i", 0.2054, 0.9403, 0.1242], ["Ba", "2i", 0.3171, 0.4816, 0.2195], ["Ge", "2i", 0.2101, 0.5582, 0.8301], ["Ge", "2i", 0.2422, 0.1508, 0.8021], ["Ge", "2i", 0.4329, 0.8036, 0.6527], ["O", "2i", 0.0195, 0.55, 0.7151], ["O", "2i", 0.0485, 0.06, 0.6847], ["O", "2i", 0.1987, 0.1694, 0.9821], ["O", "2i", 0.2101, 0.6141, 0.0182], ["O", "2i", 0.2941, 0.7124, 0.4941], ["O", "2i", 0.311, 0.3559, 0.7675], ["O", "2i", 0.3388, 0.2157, 0.3487], ["O", "2i", 0.3807, 0.7112, 0.8004], ["O", "2i", 0.4297, 0.0336, 0.7457]], "relaxed_in": "r²SCAN", "starting_structure": "a calculated one from the Alexandria database"}, "ground_state": {"method": "r²SCAN", "program": "our DFT code", "energy_above_hull_meV_per_atom": 51, "magnetic_order": "none"}, "notes_on_the_results": {"notes": ["The highest energy at which Ba 5p holds most of the states is −9.64 eV, and the next band begins 1.65 eV above that.", "The rest of the states lies in shells that aren't named, such as most elements' outer s, or in no orbital, as between the atoms. At the conduction-band bottom it is so large that the named shells are a poor description. Most metals' empty p shells aren't projected on, so their neighbours' counts and shares take in part of that weight.", "The remaining notes are on the crystal's structure and ground state.", "The crystal lies 51 meV per atom above another structure of this formula, one from OQMD in space group C2/c.", "Another structure of this formula, one from the Materials Project in space group P2_12_12_1, lies 37 meV per atom below the crystal."]}, "run_times": {"this_property": ["Our DFT code, r²SCAN single point with density of states, 2 runs (30 atoms, 48 k-points, 384-point k-mesh for the density of states): 2.1 to 2.9 min each on 16 vCPUs (AMD EPYC).", "Of these, the runs added for the analysis of the shells (methods run: r²SCAN) used 46 vCPU-minutes.", "Of these, the runs added for the analysis of the band edges (methods run: r²SCAN) used 34 vCPU-minutes.", "A calculation may also rest on runs that weren't added for it."]}}